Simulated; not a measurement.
{"material": "amorphous ZrO₂ on GaSb", "family": "amorphous insulators on silicon, germanium and other cubic channels", "design": {"channel": "GaSb", "host": "Zr", "guest": null, "share": 0.3, "nitrogen": 0}, "what": "one periodic stack of amorphous ZrO₂ and GaSb(001), with two interfaces", "formula": "Ga48Zr50O112Sb40", "method": "A stack is periodic, with two abrupt interfaces on GaSb(001), and has no native oxide, interlayer, hydrogen or fixed charge. Both of the channel's faces end in Ga. The insulator has just enough extra anions to take the electrons of the faces' cut bonds. The insulator was melted and quenched between the faces by the learned potential PET-MAD, with every mass set to 25 u, under restraints that keep the channel whole, its back bonds free of anions, the anions apart and the film unpolarised. Then r²SCAN relaxed it for up to about eight steps at one k-point, with the channel's inner planes held, and lined up the two sides by the potentials at their atoms. The insulator's edges are medians over 6 cells of the glass alone, which PET-MAD quenched and r²SCAN relaxed. They are from PBE0 with 1/ε∞ of exact exchange, in one snapshot of PET-MAD's zero-point and 300 K vibrations. The channel's edges are HSE06's at r²SCAN's lattice, with the valence edge raised as spin–orbit coupling raises r²SCAN's. The code is our DFT code, but for the channel's lattice and spin–orbit shift and the glass's ε∞, which are VASP's.", "check_against_measurements": {"summary": "This method failed its check, against internal photoemission from one group on 12 channels and photoemission from seven groups on silicon. Between channels, a change in the insulator's conduction edge over the channel's valence edge was 0.68 eV off (root mean square), where 0.5 was allowed and predicting no change gives 0.70. A change of insulator was 0.69 eV off for electrons, against 0.64, and 0.87 for holes, against 0.92. Without silica, both were about twice as far off as predicting no change. Against internal photoemission, the conduction edges of insulators other than silica lay 0.5 eV too low on silicon, on average, and 0.5 eV too high on germanium. Barriers for holes were 0.7 eV too high on average, and Al₂O₃'s and HfO₂'s on silicon 0.9 to 2.3 eV too high. Nine of the alloy channels weren't compared, SiGe among them. The channel's gap, which the barrier for electrons subtracts, is unchecked, as are the density, the permittivity and the bonds.", "properties": {}}, "caveats": ["The potential feels no long-range field, and it sets where the ions near the interface end up, and so the interface's dipole. Melting eight pairs again in r²SCAN moved their mean barriers by up to 0.7 eV, and the standard errors leave that out.", "A stack has a gap if r²SCAN gives it over 0.3 eV at its one k-point. The others are averaged in, and the mean is unsound if they are the majority.", "By our own rule, a cell is partly crystallised if its cations' strongest Bragg peak is over half a perfect crystal's. Glassy ones have 0.15 to 0.4 of it, and some lie between.", "The hybrid's gaps of these glasses can miss those of real films by about 2 eV either way. Silica's is 9.9 eV against a measured 8.9 (Afanas'ev and Stesmans, 2000)."], "this_stack": {"electron_barrier_ev": 1.704, "hole_barrier_ev": 3.227, "r2scan_gap_at_one_k_point_ev": 0.924}, "mean_of_all_stacks": {"electron_barrier_ev": 1.634, "hole_barrier_ev": 3.298, "percent_with_a_gap": 100.0}, "partly_crystallised": false, "strongest_bragg_peak_of_the_cations": 0.224, "mean_atom_of_the_channel_faces": {"bonds_to_insulator_anions": 2.0, "bonds_to_insulator_cations": 0.0, "bonds_along_the_face": 0.0, "share_with_under_four_bonds": 0.062}, "largest_force_left_ev_angstrom": 0.132, "quench_ps": 13.8, "structure_from_learned_potential": {"lattice_angstrom": [[12.272, 0.0, 0.0], [0.0, 12.272, 0.0], [0.0, 0.0, 32.301]], "sites_fractional": [["Ga", 0.0026, 0.9947, 0.483], ["Ga", 0.2744, 0.2874, 0.4718], ["Ga", 0.0571, 0.5453, 0.4672], ["Ga", 0.2516, 0.7508, 0.4687], ["Ga", 0.4158, 0.9827, 0.4935], ["Ga", 0.7643, 0.2949, 0.4883], ["Ga", 0.4924, 0.4728, 0.4615], ["Ga", 0.6856, 0.6936, 0.4842], ["Sb", 0.1314, 0.3815, 0.4218], ["Sb", 0.3597, 0.1169, 0.43], ["Sb", 0.1183, 0.8772, 0.4269], ["Sb", 0.3752, 0.6212, 0.4234], ["Sb", 0.6407, 0.3635, 0.4221], ["Sb", 0.8681, 0.1257, 0.4382], ["Sb", 0.601, 0.8716, 0.4425], ["Sb", 0.8701, 0.6271, 0.4347], ["Ga", 0.9921, 0.2418, 0.3832], ["Ga", 0.2434, 0.9968, 0.3791], ["Ga", 0.9925, 0.748, 0.3818], ["Ga", 0.2526, 0.5029, 0.3758], ["Ga", 0.4979, 0.239, 0.3814], ["Ga", 0.7456, 0.994, 0.3881], ["Ga", 0.5052, 0.7547, 0.3824], ["Ga", 0.7588, 0.5054, 0.3799], ["Sb", 0.125, 0.125, 0.3324], ["Sb", 0.375, 0.375, 0.3324], ["Sb", 0.125, 0.625, 0.3324], ["Sb", 0.375, 0.875, 0.3324], ["Sb", 0.625, 0.125, 0.3324], ["Sb", 0.875, 0.375, 0.3324], ["Sb", 0.625, 0.625, 0.3324], ["Sb", 0.875, 0.875, 0.3324], ["Ga", 0.0, 0.0, 0.2849], ["Ga", 0.25, 0.25, 0.2849], ["Ga", 0.0, 0.5, 0.2849], ["Ga", 0.25, 0.75, 0.2849], ["Ga", 0.5, 0.0, 0.2849], ["Ga", 0.75, 0.25, 0.2849], ["Ga", 0.5, 0.5, 0.2849], ["Ga", 0.75, 0.75, 0.2849], ["Sb", 0.125, 0.375, 0.2375], ["Sb", 0.375, 0.125, 0.2375], ["Sb", 0.125, 0.875, 0.2375], ["Sb", 0.375, 0.625, 0.2375], ["Sb", 0.625, 0.375, 0.2375], ["Sb", 0.875, 0.125, 0.2375], ["Sb", 0.625, 0.875, 0.2375], ["Sb", 0.875, 0.625, 0.2375], ["Ga", 0.0, 0.25, 0.19], ["Ga", 0.25, 0.0, 0.19], ["Ga", 0.0, 0.75, 0.19], ["Ga", 0.25, 0.5, 0.19], ["Ga", 0.5, 0.25, 0.19], ["Ga", 0.75, 0.0, 0.19], ["Ga", 0.5, 0.75, 0.19], ["Ga", 0.75, 0.5, 0.19], ["Sb", 0.125, 0.125, 0.1425], ["Sb", 0.375, 0.375, 0.1425], ["Sb", 0.125, 0.625, 0.1425], ["Sb", 0.375, 0.875, 0.1425], ["Sb", 0.625, 0.125, 0.1425], ["Sb", 0.875, 0.375, 0.1425], ["Sb", 0.625, 0.625, 0.1425], ["Sb", 0.875, 0.875, 0.1425], ["Ga", 0.9951, 0.0077, 0.0933], ["Ga", 0.2463, 0.2511, 0.0927], ["Ga", 0.0075, 0.4938, 0.0894], ["Ga", 0.2541, 0.7447, 0.0937], ["Ga", 0.4957, 0.0027, 0.0931], ["Ga", 0.7557, 0.2489, 0.0931], ["Ga", 0.5001, 0.5015, 0.0974], ["Ga", 0.7554, 0.7447, 0.0952], ["Sb", 0.1471, 0.3715, 0.0347], ["Sb", 0.3597, 0.1223, 0.0435], ["Sb", 0.1225, 0.8757, 0.0478], ["Sb", 0.3855, 0.6199, 0.0471], ["Sb", 0.6227, 0.3789, 0.0502], ["Sb", 0.8873, 0.1422, 0.0404], ["Sb", 0.6377, 0.8827, 0.0519], ["Sb", 0.8608, 0.6073, 0.0429], ["Ga", 0.0383, 0.2335, 0.9814], ["Ga", 0.2047, 0.0193, 0.9944], ["Ga", 0.9515, 0.7821, 0.0154], ["Ga", 0.3295, 0.4619, 0.9918], ["Ga", 0.4915, 0.261, 0.0044], ["Ga", 0.7708, 0.9923, 0.0017], ["Ga", 0.5327, 0.7392, 0.0075], ["Ga", 0.6889, 0.5198, 0.9926], ["Zr", 0.8455, 0.4085, 0.6301], ["O", 0.606, 0.0347, 0.7307], ["Zr", 0.1179, 0.4347, 0.6355], ["Zr", 0.6207, 0.1278, 0.9259], ["O", 0.5817, 0.1586, 0.982], ["Zr", 0.0129, 0.832, 0.8346], ["O", 0.0988, 0.6082, 0.6212], ["O", 0.4728, 0.5879, 0.7048], ["Zr", 0.8445, 0.6657, 0.5847], ["Zr", 0.3902, 0.6121, 0.7657], ["O", 0.6848, 0.8097, 0.8839], ["Zr", 0.8529, 0.5971, 0.7006], ["Zr", 0.8571, 0.1278, 0.8261], ["O", 0.4384, 0.4083, 0.6441], ["Zr", 0.1076, 0.565, 0.8339], ["O", 0.2463, 0.9567, 0.9448], ["O", 0.9888, 0.3142, 0.7538], ["O", 0.3478, 0.9582, 0.8651], ["O", 0.8284, 0.648, 0.7638], ["O", 0.3398, 0.999, 0.5497], ["Zr", 0.6902, 0.8873, 0.8298], ["O", 0.335, 0.9145, 0.7021], ["O", 0.6951, 0.4794, 0.9374], ["O", 0.8788, 0.9356, 0.7079], ["Zr", 0.2097, 0.12, 0.5592], ["O", 0.5748, 0.6115, 0.7758], ["Zr", 0.5359, 0.1882, 0.7238], ["O", 0.0823, 0.2026, 0.5875], ["Zr", 0.2836, 0.8315, 0.5694], ["Zr", 0.8596, 0.5502, 0.8182], ["O", 0.6907, 0.8372, 0.7625], ["O", 0.3241, 0.893, 0.7872], ["O", 0.1885, 0.251, 0.5181], ["O", 0.1446, 0.9069, 0.8624], ["O", 0.4933, 0.0274, 0.9105], ["O", 0.4759, 0.2288, 0.8985], ["O", 0.5276, 0.1847, 0.6627], ["O", 0.1143, 0.0953, 0.6748], ["O", 0.8397, 0.2386, 0.6173], ["O", 0.5841, 0.3872, 0.8436], ["Zr", 0.0089, 0.3179, 0.8716], ["Zr", 0.3961, 0.9021, 0.9274], ["O", 0.0238, 0.8763, 0.7704], ["Zr", 0.1278, 0.6095, 0.5558], ["O", 0.427, 0.4562, 0.7843], ["O", 0.2133, 0.64, 0.8699], ["O", 0.01, 0.526, 0.78], ["O", 0.999, 0.3321, 0.658], ["O", 0.171, 0.049, 0.7583], ["Zr", 0.9893, 0.1721, 0.6417], ["O", 0.6534, 0.3455, 0.5251], ["Zr", 0.6003, 0.4561, 0.791], ["Zr", 0.6816, 0.6287, 0.9085], ["Zr", 0.1279, 0.6849, 0.6741], ["O", 0.407, 0.8244, 0.6135], ["Zr", 0.0253, 0.0286, 0.7277], ["O", 0.965, 0.4787, 0.8602], ["O", 0.3831, 0.6853, 0.8181], ["O", 0.7297, 0.5824, 0.851], ["O", 0.8505, 0.8477, 0.8143], ["O", 0.7363, 0.0355, 0.6564], ["O", 0.5326, 0.6218, 0.5915], ["O", 0.2978, 0.5515, 0.9494], ["O", 0.4662, 0.7735, 0.7385], ["O", 0.1098, 0.8968, 0.7], ["O", 0.4418, 0.373, 0.9697], ["O", 0.0088, 0.2948, 0.9312], ["Zr", 0.3699, 0.5382, 0.5976], ["Zr", 0.1957, 0.8493, 0.7532], ["Zr", 0.3599, 0.5893, 0.8972], ["O", 0.5254, 0.5647, 0.9008], ["Zr", 0.5625, 0.4554, 0.6822], ["Zr", 0.4779, 0.9324, 0.7608], ["O", 0.3222, 0.6166, 0.6479], ["O", 0.1717, 0.9733, 0.5967], ["O", 0.8984, 0.3078, 0.5128], ["O", 0.7095, 0.6801, 0.5418], ["O", 0.4827, 0.4331, 0.5628], ["Zr", 0.6206, 0.7077, 0.7234], ["O", 0.122, 0.5123, 0.6936], ["O", 0.2209, 0.8036, 0.6435], ["O", 0.3426, 0.0789, 0.6318], ["O", 0.9301, 0.9162, 0.5232], ["Zr", 0.2854, 0.1661, 0.7605], ["O", 0.6751, 0.2721, 0.9117], ["O", 0.4112, 0.3518, 0.4883], ["Zr", 0.3649, 0.2532, 0.6451], ["O", 0.3701, 0.2244, 0.5776], ["O", 0.3353, 0.8369, 0.5053], ["O", 0.5546, 0.7711, 0.6664], ["O", 0.4682, 0.8358, 0.9735], ["O", 0.7354, 0.7944, 0.6133], ["O", 0.9154, 0.1447, 0.7007], ["Zr", 0.3042, 0.3841, 0.8199], ["Zr", 0.5537, 0.3805, 0.9038], ["O", 0.7571, 0.1862, 0.775], ["O", 0.9916, 0.4189, 0.5899], ["O", 0.5659, 0.9326, 0.5781], ["O", 0.7381, 0.0345, 0.8509], ["O", 0.6819, 0.5689, 0.6951], ["O", 0.2988, 0.6618, 0.5626], ["Zr", 0.8332, 0.3157, 0.7436], ["O", 0.8445, 0.4286, 0.6962], ["Zr", 0.5744, 0.7826, 0.6039], ["O", 0.0809, 0.4719, 0.5171], ["Zr", 0.6261, 0.5174, 0.5527], ["Zr", 0.0366, 0.3292, 0.541], ["O", 0.1468, 0.3913, 0.8445], ["O", 0.9408, 0.0103, 0.6194], ["O", 0.1288, 0.7867, 0.559], ["Zr", 0.5005, 0.2768, 0.5383], ["O", 0.0057, 0.127, 0.8637], ["Zr", 0.819, 0.8594, 0.9221], ["O", 0.3691, 0.2224, 0.7097], ["O", 0.9064, 0.0518, 0.7738], ["O", 0.4355, 0.0964, 0.765], ["Zr", 0.4713, 0.0593, 0.5846], ["Zr", 0.7709, 0.0704, 0.7247], ["O", 0.3687, 0.4346, 0.8721], ["Zr", 0.1086, 0.0368, 0.9003], ["O", 0.3378, 0.2166, 0.8195], ["O", 0.6257, 0.6523, 0.9773], ["O", 0.7127, 0.2173, 0.7017], ["O", 0.5883, 0.1839, 0.586], ["O", 0.254, 0.7079, 0.7227], ["O", 0.572, 0.3598, 0.7342], ["O", 0.7707, 0.5017, 0.5812], ["O", 0.975, 0.6761, 0.8387], ["O", 0.1538, 0.649, 0.4904], ["O", 0.9498, 0.9045, 0.8907], ["O", 0.7788, 0.7562, 0.6954], ["Zr", 0.2904, 0.8085, 0.8438], ["O", 0.2259, 0.1423, 0.8913], ["O", 0.5894, 0.565, 0.4933], ["Zr", 0.8325, 0.8967, 0.6468], ["O", 0.2226, 0.3169, 0.6503], ["O", 0.2267, 0.5219, 0.7867], ["O", 0.2221, 0.4677, 0.5841], ["O", 0.5375, 0.9218, 0.8153], ["O", 0.8773, 0.2832, 0.8381], ["O", 0.7345, 0.003, 0.9452], ["O", 0.8793, 0.5796, 0.6396], ["O", 0.9642, 0.6431, 0.5486], ["O", 0.9394, 0.801, 0.6113], ["O", 0.4904, 0.1121, 0.5205], ["Zr", 0.3756, 0.1211, 0.8716], ["Zr", 0.1059, 0.4285, 0.7479], ["Zr", 0.3831, 0.7541, 0.6755], ["O", 0.0915, 0.0937, 0.9648], ["O", 0.6772, 0.3719, 0.6424], ["Zr", 0.8649, 0.8075, 0.7518], ["O", 0.1071, 0.0364, 0.5237], ["O", 0.8191, 0.7029, 0.9308], ["O", 0.3755, 0.7615, 0.897], ["O", 0.8734, 0.8788, 0.9844], ["Zr", 0.2246, 0.9713, 0.6588], ["O", 0.2194, 0.3142, 0.7634], ["Zr", 0.6868, 0.1954, 0.6368], ["O", 0.9872, 0.703, 0.7066], ["O", 0.7708, 0.435, 0.7807], ["O", 0.1597, 0.7554, 0.805], ["Zr", 0.0191, 0.9098, 0.5732]]}, "structure_after_r2scan": {"lattice_angstrom": [[12.272, 0.0, 0.0], [0.0, 12.272, 0.0], [0.0, 0.0, 32.301]], "sites_fractional": [["Ga", 0.9965, 0.9913, 0.4818], ["Ga", 0.2677, 0.2873, 0.4696], ["Ga", 0.0498, 0.5466, 0.4665], ["Ga", 0.2475, 0.7493, 0.4676], ["Ga", 0.4129, 0.9822, 0.4916], ["Ga", 0.7573, 0.2907, 0.4861], ["Ga", 0.4886, 0.4701, 0.4606], ["Ga", 0.6802, 0.6927, 0.4838], ["Sb", 0.1268, 0.3851, 0.4208], ["Sb", 0.3546, 0.1166, 0.4293], ["Sb", 0.115, 0.8773, 0.4266], ["Sb", 0.373, 0.6205, 0.4237], ["Sb", 0.6378, 0.3637, 0.421], ["Sb", 0.8637, 0.1243, 0.4385], ["Sb", 0.5963, 0.87, 0.4429], ["Sb", 0.8639, 0.6288, 0.4353], ["Ga", 0.9899, 0.2412, 0.3831], ["Ga", 0.2412, 0.9949, 0.3783], ["Ga", 0.9906, 0.7469, 0.3816], ["Ga", 0.2522, 0.5027, 0.3753], ["Ga", 0.4954, 0.2367, 0.3811], ["Ga", 0.7434, 0.9931, 0.3872], ["Ga", 0.5037, 0.7534, 0.3819], ["Ga", 0.7578, 0.5054, 0.3796], ["Sb", 0.125, 0.125, 0.3324], ["Sb", 0.375, 0.375, 0.3324], ["Sb", 0.125, 0.625, 0.3324], ["Sb", 0.375, 0.875, 0.3324], ["Sb", 0.625, 0.125, 0.3324], ["Sb", 0.875, 0.375, 0.3324], ["Sb", 0.625, 0.625, 0.3324], ["Sb", 0.875, 0.875, 0.3324], ["Ga", 0.0, 0.0, 0.2849], ["Ga", 0.25, 0.25, 0.2849], ["Ga", 0.0, 0.5, 0.2849], ["Ga", 0.25, 0.75, 0.2849], ["Ga", 0.5, 0.0, 0.2849], ["Ga", 0.75, 0.25, 0.2849], ["Ga", 0.5, 0.5, 0.2849], ["Ga", 0.75, 0.75, 0.2849], ["Sb", 0.125, 0.375, 0.2375], ["Sb", 0.375, 0.125, 0.2375], ["Sb", 0.125, 0.875, 0.2375], ["Sb", 0.375, 0.625, 0.2375], ["Sb", 0.625, 0.375, 0.2375], ["Sb", 0.875, 0.125, 0.2375], ["Sb", 0.625, 0.875, 0.2375], ["Sb", 0.875, 0.625, 0.2375], ["Ga", 0.0, 0.25, 0.19], ["Ga", 0.25, 0.0, 0.19], ["Ga", 0.0, 0.75, 0.19], ["Ga", 0.25, 0.5, 0.19], ["Ga", 0.5, 0.25, 0.19], ["Ga", 0.75, 0.0, 0.19], ["Ga", 0.5, 0.75, 0.19], ["Ga", 0.75, 0.5, 0.19], ["Sb", 0.125, 0.125, 0.1425], ["Sb", 0.375, 0.375, 0.1425], ["Sb", 0.125, 0.625, 0.1425], ["Sb", 0.375, 0.875, 0.1425], ["Sb", 0.625, 0.125, 0.1425], ["Sb", 0.875, 0.375, 0.1425], ["Sb", 0.625, 0.625, 0.1425], ["Sb", 0.875, 0.875, 0.1425], ["Ga", 0.994, 0.0084, 0.0934], ["Ga", 0.2441, 0.2523, 0.0923], ["Ga", 0.0061, 0.495, 0.089], ["Ga", 0.2523, 0.7455, 0.0939], ["Ga", 0.4935, 0.0048, 0.0929], ["Ga", 0.7536, 0.2521, 0.0929], ["Ga", 0.4999, 0.5018, 0.0978], ["Ga", 0.7531, 0.7476, 0.0954], ["Sb", 0.1448, 0.3743, 0.034], ["Sb", 0.3558, 0.122, 0.0427], ["Sb", 0.1195, 0.8754, 0.0475], ["Sb", 0.3842, 0.6204, 0.0478], ["Sb", 0.6234, 0.3842, 0.0493], ["Sb", 0.8838, 0.1426, 0.0403], ["Sb", 0.6343, 0.8838, 0.0512], ["Sb", 0.8575, 0.6102, 0.042], ["Ga", 0.0311, 0.2349, 0.9824], ["Ga", 0.1971, 0.02, 0.9946], ["Ga", 0.9475, 0.7855, 0.0142], ["Ga", 0.3294, 0.465, 0.9921], ["Ga", 0.4884, 0.2648, 0.0061], ["Ga", 0.7658, 0.9953, 0.0018], ["Ga", 0.5256, 0.7426, 0.0075], ["Ga", 0.6881, 0.5304, 0.9921], ["Zr", 0.8407, 0.4105, 0.6279], ["O", 0.6007, 0.0401, 0.7296], ["Zr", 0.1152, 0.4319, 0.6345], ["Zr", 0.6128, 0.1333, 0.9281], ["O", 0.5802, 0.1608, 0.9846], ["Zr", 0.0111, 0.8345, 0.834], ["O", 0.0944, 0.6068, 0.6202], ["O", 0.4691, 0.5856, 0.7052], ["Zr", 0.8385, 0.6679, 0.5827], ["Zr", 0.3875, 0.6145, 0.7648], ["O", 0.6814, 0.8142, 0.8831], ["Zr", 0.849, 0.5999, 0.6982], ["Zr", 0.8571, 0.1301, 0.8255], ["O", 0.4317, 0.4121, 0.6433], ["Zr", 0.1065, 0.5674, 0.8338], ["O", 0.2329, 0.9543, 0.9447], ["O", 0.9848, 0.3201, 0.7525], ["O", 0.3485, 0.9618, 0.8645], ["O", 0.8293, 0.649, 0.7622], ["O", 0.332, 0.999, 0.5474], ["Zr", 0.6878, 0.888, 0.8278], ["O", 0.3332, 0.9155, 0.7012], ["O", 0.6949, 0.4888, 0.9371], ["O", 0.8753, 0.9369, 0.7066], ["Zr", 0.2028, 0.1219, 0.5562], ["O", 0.5742, 0.6174, 0.7749], ["Zr", 0.5313, 0.194, 0.7254], ["O", 0.0752, 0.2031, 0.5852], ["Zr", 0.2798, 0.8292, 0.5674], ["Zr", 0.8596, 0.5518, 0.817], ["O", 0.6906, 0.8404, 0.7607], ["O", 0.3206, 0.898, 0.7859], ["O", 0.18, 0.2513, 0.5158], ["O", 0.1429, 0.9091, 0.8626], ["O", 0.4785, 0.0355, 0.9165], ["O", 0.4773, 0.232, 0.8966], ["O", 0.5263, 0.2066, 0.6647], ["O", 0.1101, 0.0958, 0.673], ["O", 0.8337, 0.2398, 0.6166], ["O", 0.5868, 0.3923, 0.8443], ["Zr", 0.0056, 0.3212, 0.8723], ["Zr", 0.3853, 0.9047, 0.929], ["O", 0.0208, 0.8758, 0.769], ["Zr", 0.1234, 0.6088, 0.5545], ["O", 0.4272, 0.4604, 0.7855], ["O", 0.2129, 0.6421, 0.8695], ["O", 0.0111, 0.5301, 0.7799], ["O", 0.9953, 0.3317, 0.6566], ["O", 0.1661, 0.0523, 0.7575], ["Zr", 0.9847, 0.1722, 0.64], ["O", 0.6452, 0.3394, 0.5238], ["Zr", 0.5996, 0.4623, 0.7917], ["Zr", 0.68, 0.6348, 0.9071], ["Zr", 0.1282, 0.6834, 0.6722], ["O", 0.4039, 0.8282, 0.6118], ["Zr", 0.0222, 0.0295, 0.7264], ["O", 0.9627, 0.4815, 0.8598], ["O", 0.3821, 0.6915, 0.8165], ["O", 0.7287, 0.5875, 0.8492], ["O", 0.8486, 0.8464, 0.8134], ["O", 0.7298, 0.0372, 0.6556], ["O", 0.5257, 0.6185, 0.5899], ["O", 0.298, 0.5563, 0.9501], ["O", 0.4644, 0.7767, 0.7366], ["O", 0.109, 0.899, 0.6991], ["O", 0.4399, 0.3748, 0.9695], ["O", 0.0037, 0.2962, 0.9318], ["Zr", 0.3662, 0.5359, 0.5975], ["Zr", 0.1925, 0.8499, 0.752], ["Zr", 0.3581, 0.5939, 0.8977], ["O", 0.5235, 0.5696, 0.9002], ["Zr", 0.5583, 0.4548, 0.6817], ["Zr", 0.4727, 0.9368, 0.759], ["O", 0.3178, 0.6195, 0.6471], ["O", 0.1677, 0.978, 0.5962], ["O", 0.8901, 0.3109, 0.5114], ["O", 0.7001, 0.682, 0.5417], ["O", 0.4768, 0.4293, 0.5621], ["Zr", 0.617, 0.709, 0.7219], ["O", 0.1226, 0.5106, 0.6924], ["O", 0.2182, 0.806, 0.6425], ["O", 0.3507, 0.0751, 0.6329], ["O", 0.9245, 0.9146, 0.5226], ["Zr", 0.2805, 0.1688, 0.7607], ["O", 0.6699, 0.2793, 0.9164], ["O", 0.4061, 0.3485, 0.4871], ["Zr", 0.3639, 0.2513, 0.6433], ["O", 0.3596, 0.2205, 0.5763], ["O", 0.3318, 0.8345, 0.5043], ["O", 0.5498, 0.7664, 0.6638], ["O", 0.4481, 0.8391, 0.9768], ["O", 0.7288, 0.7964, 0.6125], ["O", 0.9123, 0.1458, 0.6995], ["Zr", 0.3027, 0.3875, 0.8204], ["Zr", 0.5513, 0.3854, 0.9043], ["O", 0.7582, 0.1887, 0.774], ["O", 0.9871, 0.4187, 0.5886], ["O", 0.5612, 0.9257, 0.5725], ["O", 0.7385, 0.0339, 0.8487], ["O", 0.6771, 0.5695, 0.694], ["O", 0.2937, 0.6612, 0.5617], ["Zr", 0.8291, 0.3189, 0.7416], ["O", 0.8414, 0.4316, 0.6942], ["Zr", 0.5701, 0.7793, 0.6007], ["O", 0.0768, 0.4725, 0.5162], ["Zr", 0.6201, 0.513, 0.5515], ["Zr", 0.0285, 0.3299, 0.5392], ["O", 0.1452, 0.3947, 0.845], ["O", 0.9347, 0.0121, 0.6179], ["O", 0.1243, 0.7882, 0.5586], ["Zr", 0.4924, 0.2739, 0.537], ["O", 0.0046, 0.1303, 0.8628], ["Zr", 0.8146, 0.8665, 0.9216], ["O", 0.3634, 0.2204, 0.7093], ["O", 0.9052, 0.0524, 0.7731], ["O", 0.4317, 0.101, 0.7663], ["Zr", 0.4661, 0.0509, 0.5821], ["Zr", 0.7679, 0.0726, 0.724], ["O", 0.3673, 0.438, 0.8726], ["Zr", 0.102, 0.0368, 0.9011], ["O", 0.3314, 0.2203, 0.8203], ["O", 0.6186, 0.6591, 0.9761], ["O", 0.7116, 0.2194, 0.7011], ["O", 0.5767, 0.1777, 0.5875], ["O", 0.252, 0.7093, 0.7223], ["O", 0.5716, 0.3634, 0.7352], ["O", 0.7661, 0.502, 0.5789], ["O", 0.9746, 0.6786, 0.839], ["O", 0.148, 0.6497, 0.4896], ["O", 0.9479, 0.9099, 0.8903], ["O", 0.7759, 0.7572, 0.6939], ["Zr", 0.2902, 0.8137, 0.8427], ["O", 0.222, 0.1422, 0.893], ["O", 0.5864, 0.5624, 0.4924], ["Zr", 0.8267, 0.898, 0.6456], ["O", 0.2203, 0.3143, 0.6487], ["O", 0.2264, 0.5247, 0.7866], ["O", 0.2179, 0.4684, 0.5833], ["O", 0.5354, 0.923, 0.813], ["O", 0.8736, 0.285, 0.8393], ["O", 0.7276, 0.0069, 0.9453], ["O", 0.872, 0.5818, 0.6373], ["O", 0.9594, 0.6436, 0.5475], ["O", 0.9324, 0.8035, 0.6095], ["O", 0.4856, 0.1097, 0.519], ["Zr", 0.3703, 0.1238, 0.8726], ["Zr", 0.1047, 0.4316, 0.7473], ["Zr", 0.3804, 0.7576, 0.6742], ["O", 0.0854, 0.0963, 0.9653], ["O", 0.673, 0.3752, 0.6405], ["Zr", 0.8628, 0.8085, 0.7508], ["O", 0.1008, 0.0345, 0.5221], ["O", 0.8145, 0.7103, 0.9311], ["O", 0.3725, 0.7659, 0.8965], ["O", 0.8701, 0.8842, 0.9838], ["Zr", 0.2225, 0.9736, 0.6574], ["O", 0.2172, 0.3177, 0.7635], ["Zr", 0.6815, 0.1979, 0.6363], ["O", 0.9862, 0.7013, 0.7036], ["O", 0.7694, 0.4373, 0.7799], ["O", 0.1575, 0.7599, 0.8048], ["Zr", 0.0149, 0.9122, 0.5721]]}, "definitions": "The barrier for holes is the channel's valence edge less the insulator's, and that for electrons is the insulator's conduction edge less the channel's. By our own rule, the glass's valence edge passes over one filled level for every 20 anions, which in oxides usually puts it 0.2 to 0.7 eV under the highest, and with nitrogen can put it further. Its conduction edge passes over up to as many empty levels that are spread over fewer than ten atoms.", "run_times": ["r²SCAN and HSE06 on the channel's crystal in our DFT code (8 atoms): 64 s on 16 vCPUs (AMD EPYC).", "melt, quench and vibrations of the glass with PET-MAD, 6 runs (99 atoms): 888 to 1,535 s each on 4 vCPUs (AMD EPYC, Intel Xeon).", "r²SCAN relaxation of the glass in our DFT code, 6 runs (99 atoms): 70 to 394 s each on 16 vCPUs (AMD EPYC, Intel Xeon).", "levels of the glass in our DFT code, once with HSE06 and twice with dielectric-dependent PBE0, 6 runs (99 atoms): 195 to 486 s each on 16 vCPUs (AMD EPYC, Intel Xeon).", "melt and quench of the insulator on the channel with PET-MAD, 10 runs (250 atoms): 532 to 1,293 s each on 16 vCPUs (AMD EPYC, Intel Xeon).", "r²SCAN relaxation of the stack in our DFT code, 10 runs (250 atoms): 265 to 673 s each on 16 vCPUs (AMD EPYC, Intel Xeon)."]}